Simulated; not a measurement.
{"formula": "In2O3", "space_group": "Ia-3", "property": "an insulator's onset of absorption, refractive index and limiting solar efficiency", "method": {"name": "an absorption spectrum, starting from the crystal as relaxed in r²SCAN", "program": "dft", "settings": {"gap": "G0W0", "wavelength": 589, "thickness": 500}, "run_in": "r²SCAN", "by_quantity": ["optical gap: r²SCAN with independent particles and G₀W₀'s gap, where absorption reaches 1 per μm", "band gap: G₀W₀ from r²SCAN", "birefringence: r²SCAN with independent particles and G₀W₀'s gap, at 589 nm; in size", "birefringence: r²SCAN with independent particles and G₀W₀'s gap, at long wavelengths; in size", "electronic permittivity: r²SCAN with independent particles and G₀W₀'s gap", "refractive index: r²SCAN with independent particles and G₀W₀'s gap, at 589 nm", "refractive index: r²SCAN with independent particles and G₀W₀'s gap, at long wavelengths"], "in_general": "Direct transitions are summed as independent particles, usually on r²SCAN's bands, and all are moved by one shift, to the chosen method's least direct gap. Excitons, local fields, phonons and spin–orbit coupling are left out. Abbe numbers are typically a quarter too high, and absorption near the edge is often only half the measured. The DFT code gives the shifted dielectric function and the gap's transitions, from few k-points, since it interpolates by k·p theory. Our own scripts work out the absorption, indices, Kane energy and a film's limiting efficiency under NREL's ASTM G173 spectrum.", "caveats": ["A shift to G₀W₀'s gap, with no excitons to draw the absorption back down, tends to make the index and its dispersion too low, most where the gap is wide."]}, "notes": ["A shift to G₀W₀'s gap, with no excitons to draw the absorption back down, tends to make the index and its dispersion too low, most where the gap is wide. Our tests of the index and the Abbe number were with HSE06's gap."], "values": {"photon_energy_at_which_absorption_reaches_1_per_μm_in_eV": "3.61 (0.75 eV above the gap)", "height_of_the_onset_of_absorption_above_the_band_gap_in_eV": 0.75, "Kane_energy_of_the_transition_across_the_least_direct_gap_in_eV": 0.0, "spread_of_the_onset_of_absorption_between_polarisations_in_eV": 0, "absorption_coefficient_at_589_nm_in_per_μm": 0, "limiting_solar_efficiency_of_a_film_500_nm_thick_in_%": 1.2, "refractive_index_at_589_nm": 2.02, "refractive_index_at_589_nm_if_that_lies_below_the_direct_gap": 2.02, "long-wave_refractive_index_by_independent_particles": 1.97, "electronic_permittivity_by_independent_particles": 3.88, "birefringence_at_589_nm": 0, "birefringence_at_589_nm_if_that_lies_below_the_direct_gap": 0, "long-wave_birefringence_by_independent_particles": 0, "Abbe_number": 23.5, "band_gap_by_G₀W₀_to_which_the_spectrum_is_moved_in_eV": 2.86}, "structure": {"cell": {"a": 10.158}, "sites": [["In", "8a", 0, 0, 0], ["In", "24d", 0.2839, 0, 0.25], ["O", "48e", 0.0954, 0.1401, 0.6321]], "relaxed_in": "r²SCAN", "starting_structure": "a measured one from the Crystallography Open Database"}, "notes_on_the_results": {"notes": ["Optical spectrum by independent particles, in the DFT code with r²SCAN, without excitons, local fields, phonons or spin–orbit coupling. Every transition is moved up by 1.20 eV, which makes the least direct gap the same as in G₀W₀ from r²SCAN, 2.86 eV. That is also its band gap.", "The transition across r²SCAN's least direct gap, at Γ, is forbidden or nearly so: its Kane energy 2|p|²/m is under 0.01 eV. The first one at that point whose mean Kane energy is 1 eV or more lies 0.78 eV higher.", "Averaged over polarisations, absorption reaches 1 per μm (10⁴ cm⁻¹) at 3.61 eV, which is 0.75 eV above the band gap of 2.86 eV, and 10 per μm at 4.06 eV. At 589 nm (2.10 eV) there is none. Direct absorption that is under 1 per μm, but can still matter in a thick piece, begins at the least direct gap of 2.86 eV.", "With the ions held, the mean permittivity is 3.88 in the static limit, for a long-wave index of 1.97. At 589 nm the refractive index is 2.02. The index rises by 0.0436 from 656 to 486 nm, for an Abbe number of 23.5.", "Sunlight (AM1.5G) offers 2.7 mA/cm² above the band gap of 2.86 eV, of which a film 500 nm thick on a mirror, with no reflection at its front, absorbs 0.5. With only the radiative loss of a perfect absorber with that gap, the film's efficiency would be 1.2%."]}, "run_times": {"this_calculation": ["G₀W₀@r²SCAN quasiparticle energies with their ground state, 4 runs (40 atoms): from 1.9 min (1 k-point, 1,520 bands, 105 eV screening cutoff) to 14 min (16 k-points, 1,366 bands, 100 eV screening cutoff) on 16 vCPUs (Intel Xeon), summing to 27 min.", "G₀W₀@r²SCAN quasiparticle energies with their ground state (40 atoms, 1 k-point, 1,366 bands, 100 eV screening cutoff): 2.1 min on 4 vCPUs (Intel Xeon).", "G₀W₀@r²SCAN quasiparticle energies with their ground state (40 atoms, 1 k-point, 5,229 bands, 260 eV screening cutoff): 8.8 min on 60 vCPUs (Intel Xeon).", "r²SCAN single point with band energies (40 atoms, 3×3×3 k-mesh, bands at 1 k-point): 25 s on 16 vCPUs (Intel Xeon).", "r²SCAN single point with independent-particle optics, 2 runs (40 atoms, 32 k-points): 29 s (1 k-point for the optics, 56 empty bands) and 7.3 min (115 empty bands) on 4 vCPUs.", "Together these used 17 vCPU-hours."]}}